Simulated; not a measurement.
{"formula": "BiInTa2O8", "space_group": "P-1", "property": "elastic stiffness", "method": {"name": "r²SCAN, from the stresses under strains of about 1% with the atoms relaxed, at 0 K", "program": "dft", "known_error": "In our tests of r²SCAN on semiconductors and insulators without moments, the bulk modulus was typically 6% from the measured one (167 crystals), and the shear modulus 4%, mostly too high (57)."}, "notes": ["The constants are the independent ones, in Voigt's notation, with x along a and y in the plane of a and b.", "The first three moduli are a polycrystal's, as Hill's means of Reuss's and Voigt's bounds, and they give the sound speeds and the Debye temperature. The hydrostatic bulk modulus is a single crystal's, in the limit of zero pressure. The minimum conductivity is Cahill's estimate of what vibrations alone would carry in the same solid fully disordered, at high temperature, and isn't the crystal's.", "An elastically stable crystal can still have unstable vibrations.", "The values leave out spin–orbit coupling.", "The remaining notes are on the crystal's structure and ground state.", "With spin–orbit coupling a gap in r²SCAN is usually too narrow, so it needn't be nearer the real one than the gap without."], "structure": {"cell": {"a": 5.368, "b": 7.6, "c": 7.643, "alpha": 100.68, "beta": 91.41, "gamma": 91.85}, "sites": [["Bi", "2i", 0.2477, 0.12, 0.3693], ["In", "2i", 0.2186, 0.1818, 0.8665], ["Ta", "2i", 0.2519, 0.6791, 0.8255], ["Ta", "2i", 0.2788, 0.654, 0.3196], ["O", "2i", 0.0241, 0.8347, 0.3746], ["O", "2i", 0.0694, 0.4429, 0.2918], ["O", "2i", 0.0891, 0.906, 0.8213], ["O", "2i", 0.1317, 0.6782, 0.0596], ["O", "2i", 0.3647, 0.6714, 0.5643], ["O", "2i", 0.4114, 0.4376, 0.8009], ["O", "2i", 0.4313, 0.199, 0.1037], ["O", "2i", 0.4912, 0.8877, 0.3154]], "relaxed_in": "r²SCAN", "starting_structure": "a calculated one from the Alexandria database"}, "values": {"bulk_modulus_GPa": 147, "shear_modulus_GPa": 69.4, "young_modulus_GPa": 180, "poisson_ratio": 0.3, "elastically_stable": true, "elastic_constants_GPa": {"C11": 277, "C12": 101, "C13": 110, "C22": 225, "C23": 91.5, "C33": 233, "C44": 54.6, "C55": 76.8, "C66": 80.0, "C14": 20.2, "C15": 2.5, "C16": 10.2, "C24": 6.7, "C25": -5.5, "C26": -6.8, "C34": -5.5, "C35": -11.7, "C36": -3.1, "C45": 3.0, "C46": 4.2, "C56": 2.4}, "density_g_per_cm3": 8.83, "hydrostatic_bulk_modulus_GPa": 146, "bulk_modulus_bounds_GPa": [146, 149], "shear_modulus_bounds_GPa": [67.6, 71.2], "universal_anisotropy_index": 0.28, "bulk_over_shear_modulus": 2.12, "young_moduli_along_x_y_z_GPa": [198, 173, 171], "linear_compressibilities_along_x_y_z_per_TPa": [1.7, 2.73, 2.43], "longitudinal_sound_speed_km_per_s": 5.21, "transverse_sound_speed_km_per_s": 2.8, "mean_sound_speed_km_per_s": 3.13, "debye_temperature_K": 399, "minimum_lattice_thermal_conductivity_W_per_m_K": 1.1}, "ground_state": {"method": "r²SCAN", "program": "dft", "energy_above_hull_meV_per_atom": 29, "magnetic_order": "none"}, "notes_on_the_results": {"notes": ["The remaining notes are on the crystal's structure and ground state.", "Without spin–orbit coupling, a wide gap in r²SCAN of an oxide of Bi is typically within about 10% of the measured edge of absorption."]}, "run_times": {"this_property": ["r²SCAN relaxation in a fixed cell for the elastic constants, 13 runs (24 atoms, 64 k-points): from 11 s (3 steps) to 49 s (7 steps) on 16 vCPUs, summing to 8.2 min."]}}